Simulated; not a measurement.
{"formula": "CoMoO3(SeO3)·H2O", "space_group": "P-1", "property": "electric field gradients and quadrupole couplings", "method": {"name": "r²SCAN+U (U = 2.3 eV on Co and 2.7 eV on Mo)", "program": "dft", "known_error": "In our tests on 74 crystals, none a known magnet or with a U, 83 quadrupole couplings lay typically 10% from the measured ones, but small ones can be far off, and in four salts with nearly degenerate d orbitals Fe's Mössbauer splittings were mostly 1.6 to 3 times too large."}, "notes": ["The gradients are for atoms at rest. Vzz is the tensor's principal value of largest size. A coupling is the size of eQVzz/h, for the isotope's tabulated quadrupole moment Q (Stone, IAEA, INDC(NDS)-0833, 2021). A site's number counts its element's sites in the structure's order.", "The gradients are those of the magnetic state, whose order, uneven filling of the orbitals or slight distortion can give a site a gradient or an asymmetry that the structure's symmetry forbids. Where it makes a site's atoms differ, the largest is given. An NQR line leaves out the hyperfine field of that order, which would split it.", "Our tests had no ²H. Where water or a CH₃, NH₃ or NH₄ group turns, a measured coupling is an average, and can be far smaller.", "The remaining notes are on the crystal's structure and ground state.", "In our tests on oxides, the gap in r²SCAN with a U missed measured ones by 0.5 eV on average, and was about as often too wide as too narrow.", "r²SCAN+U can choose the wrong magnetic order, or give one to a crystal that really has none."], "caution": "Some of these results are doubtful; see the notes after them.", "structure": {"cell": {"a": 4.973, "b": 6.622, "c": 8.876, "alpha": 91.04, "beta": 97.75, "gamma": 110.07}, "sites": [["Co", "1a", 0, 0, 0], ["Co", "1h", 0.5, 0.5, 0.5], ["Mo", "2i", 0.2056, 0.9052, 0.6056], ["H", "2i", 0.3839, 0.3644, 0.1365], ["H", "2i", 0.4624, 0.7411, 0.9809], ["Se", "2i", 0.1405, 0.6885, 0.2415], ["O", "2i", 0.1459, 0.9583, 0.7864], ["O", "2i", 0.1636, 0.1897, 0.5103], ["O", "2i", 0.2153, 0.7839, 0.0735], ["O", "2i", 0.2687, 0.6619, 0.6048], ["O", "2i", 0.3341, 0.5261, 0.2776], ["O", "2i", 0.3677, 0.9145, 0.3712], ["O", "2i", 0.3571, 0.256, 0.0541]], "relaxed_in": "r²SCAN+U (U = 2.3 eV on Co and 2.7 eV on Mo)", "starting_structure": "a measured one from the Crystallography Open Database"}, "values": {"sites": {"Co1": {"Vzz_1e21_V_per_m2": -9.78, "asymmetry": 0.76, "Vzz_axis": "at 85° to its shortest bond (to O)", "isotope": "59Co", "quadrupole_coupling_size_MHz": 99.3, "highest_NQR_line_MHz": 20.0}, "Co2": {"Vzz_1e21_V_per_m2": 9.62, "asymmetry": 0.66, "Vzz_axis": "at 62° to its shortest bond (to O)", "isotope": "59Co", "quadrupole_coupling_size_MHz": 97.7, "highest_NQR_line_MHz": 20.0}, "Mo": {"Vzz_1e21_V_per_m2": 8.63, "asymmetry": 0.63, "isotope": "95Mo", "quadrupole_coupling_size_MHz": 4.59, "highest_NQR_line_MHz": 1.29}, "H1": {"Vzz_1e21_V_per_m2": 3.42, "asymmetry": 0.12, "isotope": "2H", "quadrupole_coupling_size_MHz": 0.236, "highest_NQR_line_MHz": 0.185}, "H2": {"Vzz_1e21_V_per_m2": 3.25, "asymmetry": 0.13, "isotope": "2H", "quadrupole_coupling_size_MHz": 0.225, "highest_NQR_line_MHz": 0.176}, "Se": {"Vzz_1e21_V_per_m2": -37.5, "asymmetry": 0.48}, "O1": {"Vzz_1e21_V_per_m2": -2.25, "asymmetry": 0.84, "isotope": "17O", "quadrupole_coupling_size_MHz": 1.39, "highest_NQR_line_MHz": 0.378}, "O2": {"Vzz_1e21_V_per_m2": -4.34, "asymmetry": 0.44, "isotope": "17O", "quadrupole_coupling_size_MHz": 2.69, "highest_NQR_line_MHz": 0.778}, "O3": {"Vzz_1e21_V_per_m2": 13.1, "asymmetry": 0.34, "isotope": "17O", "quadrupole_coupling_size_MHz": 8.1, "highest_NQR_line_MHz": 2.38}, "O4": {"Vzz_1e21_V_per_m2": -2.55, "asymmetry": 0.56, "isotope": "17O", "quadrupole_coupling_size_MHz": 1.58, "highest_NQR_line_MHz": 0.449}, "O5": {"Vzz_1e21_V_per_m2": 13.8, "asymmetry": 0.43, "isotope": "17O", "quadrupole_coupling_size_MHz": 8.52, "highest_NQR_line_MHz": 2.47}, "O6": {"Vzz_1e21_V_per_m2": 12.6, "asymmetry": 0.57, "isotope": "17O", "quadrupole_coupling_size_MHz": 7.81, "highest_NQR_line_MHz": 2.22}, "O7": {"Vzz_1e21_V_per_m2": -13.9, "asymmetry": 0.64, "isotope": "17O", "quadrupole_coupling_size_MHz": 8.58, "highest_NQR_line_MHz": 2.41}}}, "ground_state": {"method": "r²SCAN+U", "program": "dft", "energy_above_hull_meV_per_atom": 0, "magnetic_order": "antiferromagnetic"}, "notes_on_the_results": {"notes": ["By Löwdin's projections, Co1's d orbitals hold 7.20 electrons, and dxy + dx²−y² − (dxz + dyz)/2 − dz² is −0.52, with z along the axis of Vzz; Co2's d orbitals hold 7.18 electrons, and dxy + dx²−y² − (dxz + dyz)/2 − dz² is +0.34, with z along the axis of Vzz. These counts move charge from anions to cations, so they compare only between sites with like neighbours, and to about 0.03 electron. A positive imbalance makes Vzz more positive, but uneven p orbitals, which aren't counted, often outweigh it.", "Where the asymmetry is near 1, Vzz's sign and axis say little.", "The remaining notes are on the crystal's structure and ground state.", "The electrons with a U may settle in several states, and this is the lowest that a search found in this cell."]}, "run_times": {"this_property": ["r²SCAN+U single point with electric field gradients (48 atoms, 84 k-points, spin-polarised): 1.9 min on 16 vCPUs (AMD EPYC).", "r²SCAN+U single point (48 atoms, 84 k-points, spin-polarised): 2.1 min on 16 vCPUs (AMD EPYC).", "Together these used 64 vCPU-minutes."]}}